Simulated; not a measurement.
{"material": "YSi on GaN(0001)", "family": "contacts to nitride semiconductors", "design": {"semiconductor": "GaN", "face": "(0001)", "contact": "YSi"}, "name": "YSi on GaN(0001)", "semiconductor": "GaN", "semiconductor_face": "(0001)", "contact": "YSi", "contact_structure": "CrB type", "contact_space_group": "Cmcm", "spin": "none, so any magnetic order is left out", "terminating_element": null, "segregated_element": null, "method": "Periodic cells of alternating semiconductor and contact, each with two interfaces and its own orientation of the contact, which takes the strain. The learned potential PET-MAD chose each cell's endings and arrangement. Our DFT code then relaxed all but the semiconductor's middle in r²SCAN (PAW, 480 eV). A barrier joins r²SCAN's Fermi level to the bulk's HSE06 band edges through the electrostatic potential in that middle, with spin–orbit coupling in the valence edge. It is the named face's, and the interface energy is the mean of that face's and the opposite one's. The interface energy is against the bulk semiconductor and the strained contact, whose strain energy is the learned potential's, at the chemical potentials given, which are in the middle of any range that is left free, and against the pure element for any added atoms. That with no reservoir has each cell at the potentials that favour it least, of those that the two crystals allow. A relaxation has settled once its forces are under 0.12 eV/Å and the next step promises under 0.03 eV, or once they are under 0.35 eV/Å and two steps have gained under 0.03 eV.", "check_against_measurements": {"summary": "This method failed its comparison with measurements on such contacts. Against published electron barriers of 13 contacts on GaN and AlN, it was 1.16 eV off (root mean square), though studies of n-type and p-type layers differ by more than that among themselves. Within one study, the difference between two contacts was 1.00 eV off, which is worse than the 0.42 eV of predicting none. AlGaN₂, BN, most compounds and interface energies are unchecked. That comparison came before the search was made to favour stoichiometric faces, and a rerun of most of its cases was still worse than predicting none. The calculated gaps of GaN and AlN are 3.15 and 5.61 eV, against a measured 3.43 (Liu et al., MRS Proceedings) and 6.02 (Physical Review B 82, 075208, 2010). So these values are this method's, and aren't known to be a real contact's.", "properties": {}}, "notes": ["on this polar face the barrier is rough, as the potential's slope in the semiconductor's middle is followed in a straight line to the face", "every interface is clean and at 0 K; the search lets the outer 3 to 4 Å of each crystal mix, which for a reactive metal can take up most or all of the contact, as that may be only 11 Å thick", "the search is short and can miss the lowest arrangement, and the barriers have no image lowering or band bending", "the k-mesh is shifted to leave out the zone's centre, so states at a band's very edge aren't sampled; a negative barrier means that the Fermi level lies in the band, and its size is rough", "VASP supplied the band edges' small steps from the k-mesh to the true extrema, and the spin–orbit shift", "in choosing the cells, any more or less N than a stoichiometric face has was priced at whichever end of the semiconductor's range of chemical potentials favours it least", "the search could add or remove outer atoms, so the element that meets the contact needn't be the one that usually ends this face"], "caution": "Some of these results are doubtful; see the notes after them.", "electron_barrier_eV": 0.78, "hole_barrier_eV": 2.37, "hse06_band_gap_eV": 3.15, "interface_energy_J_per_m2": 0.8, "interface_energy_with_no_reservoir_J_per_m2": 1.73, "values_are": "means over the cells", "cells_without_a_result": 0, "barrier_standard_error_eV": 0.22, "barrier_standard_error_is": "from these cells' scatter", "chemical_potentials_against_the_elements_eV": {"Ga": -0.65, "N": -0.65, "Y": -0.92, "Si": -0.92}, "cells": [{"contact_face": "(111)", "contact_strains_percent": [1.6, -3.7], "area_angstrom2": 61.6, "formula": "Ga56N60Si16Y20", "electron_barrier_eV": 0.78, "hole_barrier_eV": 2.37, "interface_energy_J_per_m2": 0.85, "rough_electron_barrier_at_the_opposite_face_eV": 0.48, "depth_of_the_deepest_atom_whose_bonding_differs_from_the_bulks_angstrom": 5.2, "k_mesh": [6, 2, 1], "largest_force_eV_per_angstrom": 0.081, "relaxation_settled": true, "thickest_mixed_layer_angstrom": 0.9, "contact_atoms": 36, "contact_atoms_over_3.6_angstrom_from_the_semiconductors": 20, "structure_from_the_learned_potential": {"lattice_angstrom": [[0.0, 5.523, 0.0], [-11.159, -2.761, 0.0], [-0.28, 2.228, 35.208]], "species": ["Y", "Y", "Si", "Si", "Si", "N", "Y", "Y", "Y", "Y", "N", "N", "N", "N", "N", "N", "N", "Ga", "Ga", "Ga", "Ga", "Ga", "Ga", "Ga", "N", "N", "N", "N", "N", "N", "N", "Ga", "Ga", "Ga", "Ga", "Ga", "Ga", "Ga", "N", "N", "N", "N", "N", "N", "N", "Ga", "Ga", "Ga", "Ga", "Ga", "Ga", "Ga", "N", "N", "N", "N", "N", "N", "N", "Ga", "Ga", "Ga", "Ga", "Ga", "Ga", "Ga", "N", "N", "N", "N", "N", "N", "N", "Ga", "Ga", "Ga", "Ga", "Ga", "Ga", "Ga", "N", "N", "N", "N", "N", "N", "N", "Ga", "Ga", "Ga", "Ga", "Ga", "Ga", "Ga", "N", "N", "N", "N", "N", "N", "N", "Ga", "Ga", "Ga", "Ga", "Ga", "Ga", "Ga", "Ga", "N", "Ga", "N", "N", "N", "Ga", "Ga", "Ga", "N", "N", "Ga", "Ga", "N", "N", "N", "Y", "Y", "Si", "N", "Y", "Y", "Si", "Si", "Y", "Si", "Si", "Y", "Y", "Y", "Si", "Si", "Si", "Si", "Y", "Y", "Y", "Y", "Si", "Si", "Si", "Si", "Y", "Y"], "cartesian_positions_angstrom": [[-7.216, -0.122, -15.464], [-1.512, 4.05, -15.4], [-10.096, -0.093, -15.4], [-4.629, 4.04, -14.976], [-9.219, -1.43, -13.671], [-1.096, 4.416, -13.275], [-0.877, 1.018, -12.767], [-10.069, 1.229, -12.657], [-3.038, 3.801, -12.352], [-6.6, 3.707, -12.304], [-4.799, 2.774, -10.892], [-1.626, 2.692, -10.826], [-6.396, -0.097, -10.789], [-3.142, -0.079, -10.782], [-7.934, 2.782, -10.748], [-11.105, -2.708, -10.761], [-9.614, 0.145, -10.629], [-3.216, 1.754, -10.109], [-6.36, 1.743, -10.104], [-1.49, 4.597, -10.035], [-8.065, -0.846, -10.025], [-11.138, -0.866, -10.012], [-4.788, -0.927, -10.019], [-9.514, 1.954, -9.929], [-3.198, 1.824, -8.162], [-6.366, 1.825, -8.154], [-1.574, 4.592, -8.116], [-7.982, -0.907, -8.094], [-4.779, -0.931, -8.109], [-0.01, 1.849, -8.087], [-9.554, 1.878, -8.032], [-4.78, 2.741, -7.474], [-3.18, -0.007, -7.469], [-1.613, 2.753, -7.462], [-6.377, 0.0, -7.456], [-9.572, 0.015, -7.432], [-7.937, 2.776, -7.442], [-0.003, 0.016, -7.42], [-9.567, 0.002, -5.499], [-6.373, 0.001, -5.519], [-7.956, 2.765, -5.506], [-3.186, -0.001, -5.529], [-4.78, 2.756, -5.531], [-0.004, 0.004, -5.493], [-1.604, 2.76, -5.521], [-0.005, 1.848, -4.858], [-7.968, -0.916, -4.86], [-9.559, 1.847, -4.86], [-4.78, -0.924, -4.87], [-6.369, 1.84, -4.86], [-1.598, 4.6, -4.861], [-3.19, 1.837, -4.865], [0.0, 1.841, -2.917], [-7.971, -0.92, -2.917], [-9.565, 1.841, -2.917], [-4.783, -0.92, -2.917], [-6.377, 1.841, -2.917], [-1.594, 4.602, -2.917], [-3.188, 1.841, -2.917], [-9.565, 0.0, -2.277], [-6.377, 0.0, -2.277], [-7.971, 2.761, -2.277], [-3.188, 0.0, -2.277], [-4.783, 2.761, -2.277], [0.0, 0.0, -2.277], [-1.594, 2.761, -2.277], [-9.565, 0.0, -0.32], [-6.377, 0.0, -0.32], [-7.971, 2.761, -0.32], [-3.188, 0.0, -0.32], [-4.783, 2.761, -0.32], [0.0, 0.0, -0.32], [-1.594, 2.761, -0.32], [0.0, 1.841, 0.32], [-7.971, -0.92, 0.32], [-9.565, 1.841, 0.32], [-4.783, -0.92, 0.32], [-6.377, 1.841, 0.32], [-1.594, 4.602, 0.32], [-3.188, 1.841, 0.32], [0.0, 1.841, 2.277], [-7.971, -0.92, 2.277], [-9.565, 1.841, 2.277], [-4.783, -0.92, 2.277], [-6.377, 1.841, 2.277], [-1.594, 4.602, 2.277], [-3.188, 1.841, 2.277], [-9.565, 0.0, 2.917], [-6.377, 0.0, 2.917], [-7.971, 2.761, 2.917], [-3.188, 0.0, 2.917], [-4.783, 2.761, 2.917], [0.0, 0.0, 2.917], [-1.594, 2.761, 2.917], [-9.548, -0.008, 4.872], [-6.344, 0.006, 4.903], [-8.023, 2.805, 4.812], [-3.2, -0.014, 4.942], [-4.781, 2.765, 4.906], [-0.017, -0.021, 4.876], [-1.581, 2.749, 4.898], [0.02, 1.823, 5.56], [-7.936, -0.896, 5.502], [-9.568, 1.827, 5.434], [-4.792, -0.941, 5.627], [-6.413, 1.87, 5.522], [-1.598, 4.587, 5.516], [-3.191, 1.845, 5.535], [-7.594, 2.489, 7.554], [-3.064, 1.851, 7.503], [-10.987, -2.51, 7.766], [-7.924, -1.018, 7.53], [-9.491, 1.767, 7.477], [-4.751, -0.99, 7.669], [-9.67, -0.172, 7.842], [-1.366, 2.705, 8.029], [-3.125, 0.014, 8.182], [-1.456, 4.617, 7.596], [0.105, 1.886, 9.181], [-4.577, 2.729, 8.529], [-6.379, -0.228, 8.525], [-6.321, 1.71, 8.831], [-3.038, 0.383, 10.08], [-6.441, -1.047, 10.326], [-0.846, 0.453, 10.838], [-7.308, 2.398, 10.769], [-3.594, 1.936, 10.727], [-9.722, 2.463, 11.231], [-4.422, -0.829, 11.422], [-10.134, 0.356, 11.274], [-1.829, 3.202, 11.782], [-7.301, -0.456, 11.77], [-9.454, -2.28, 13.369], [-0.897, 1.818, 13.478], [-6.462, 3.453, 13.506], [-3.865, 2.005, 13.723], [-1.726, 4.675, 14.303], [-7.242, 0.671, 14.314], [-10.249, 0.555, 14.354], [-4.654, -0.703, 14.52], [-9.316, -0.794, 16.143], [-3.749, 3.372, 16.311], [-6.699, 3.451, 16.444], [-1.136, 2.027, 16.417], [-10.168, 2.021, 16.913], [-4.604, 0.69, 17.134], [-7.556, 0.718, 17.199], [-2.006, 4.832, 17.22], [-6.607, -0.645, 19.069], [-1.072, 3.488, 19.017], [-4.035, 3.518, 19.273], [-9.592, -0.665, 19.052]]}, "structure_relaxed_in_r2scan": {"lattice_angstrom": [[0.0, 5.523, 0.0], [-11.159, -2.761, 0.0], [-0.278, 2.222, 35.17]], "species": ["Y", "Y", "Si", "Si", "Si", "N", "Y", "Y", "Y", "Y", "N", "N", "N", "N", "N", "N", "N", "Ga", "Ga", "Ga", "Ga", "Ga", "Ga", "Ga", "N", "N", "N", "N", "N", "N", "N", "Ga", "Ga", "Ga", "Ga", "Ga", "Ga", "Ga", "N", "N", "N", "N", "N", "N", "N", "Ga", "Ga", "Ga", "Ga", "Ga", "Ga", "Ga", "N", "N", "N", "N", "N", "N", "N", "Ga", "Ga", "Ga", "Ga", "Ga", "Ga", "Ga", "N", "N", "N", "N", "N", "N", "N", "Ga", "Ga", "Ga", "Ga", "Ga", "Ga", "Ga", "N", "N", "N", "N", "N", "N", "N", "Ga", "Ga", "Ga", "Ga", "Ga", "Ga", "Ga", "N", "N", "N", "N", "N", "N", "N", "Ga", "Ga", "Ga", "Ga", "Ga", "Ga", "Ga", "Ga", "N", "Ga", "N", "N", "N", "Ga", "Ga", "Ga", "N", "N", "Ga", "Ga", "N", "N", "N", "Y", "Y", "Si", "N", "Y", "Y", "Si", "Si", "Y", "Si", "Si", "Y", "Y", "Y", "Si", "Si", "Si", "Si", "Y", "Y", "Y", "Y", "Si", "Si", "Si", "Si", "Y", "Y"], "cartesian_positions_angstrom": [[-7.237, -0.031, -15.441], [-1.522, 4.108, -15.404], [-10.129, -0.044, -15.354], [-4.663, 4.116, -14.952], [-9.222, -1.367, -13.621], [-1.116, 4.485, -13.267], [-0.88, 1.103, -12.878], [-10.102, 1.306, -12.633], [-3.049, 3.842, -12.377], [-6.599, 3.693, -12.358], [-4.802, 2.778, -10.859], [-1.629, 2.704, -10.817], [-6.398, -0.1, -10.774], [-3.154, -0.082, -10.74], [-7.943, 2.78, -10.747], [-11.101, -2.71, -10.725], [-9.619, 0.146, -10.6], [-3.216, 1.761, -10.127], [-6.368, 1.743, -10.123], [-1.492, 4.601, -10.047], [-8.067, -0.854, -10.044], [-11.145, -0.877, -10.03], [-4.798, -0.929, -10.019], [-9.518, 1.951, -9.92], [-3.2, 1.826, -8.152], [-6.37, 1.825, -8.146], [-1.578, 4.593, -8.102], [-7.984, -0.912, -8.088], [-4.784, -0.933, -8.09], [-0.015, 1.85, -8.077], [-9.554, 1.879, -8.009], [-4.783, 2.738, -7.483], [-3.182, -0.006, -7.479], [-1.616, 2.754, -7.47], [-6.383, -0.001, -7.465], [-9.576, 0.011, -7.445], [-7.937, 2.776, -7.446], [-0.008, 0.018, -7.428], [-9.568, 0.002, -5.496], [-6.376, 0.002, -5.513], [-7.956, 2.765, -5.498], [-3.188, -0.001, -5.523], [-4.782, 2.756, -5.524], [-0.006, 0.004, -5.487], [-1.605, 2.761, -5.514], [-0.007, 1.847, -4.865], [-7.97, -0.916, -4.866], [-9.561, 1.846, -4.869], [-4.782, -0.924, -4.878], [-6.37, 1.84, -4.865], [-1.6, 4.6, -4.868], [-3.192, 1.837, -4.871], [0.0, 1.841, -2.917], [-7.971, -0.92, -2.917], [-9.565, 1.841, -2.917], [-4.783, -0.92, -2.917], [-6.377, 1.841, -2.917], [-1.594, 4.602, -2.917], [-3.188, 1.841, -2.917], [-9.565, 0.0, -2.277], [-6.377, 0.0, -2.277], [-7.971, 2.761, -2.277], [-3.188, 0.0, -2.277], [-4.783, 2.761, -2.277], [0.0, 0.0, -2.277], [-1.594, 2.761, -2.277], [-9.565, 0.0, -0.32], [-6.377, 0.0, -0.32], [-7.971, 2.761, -0.32], [-3.188, 0.0, -0.32], [-4.783, 2.761, -0.32], [0.0, 0.0, -0.32], [-1.594, 2.761, -0.32], [0.0, 1.841, 0.32], [-7.971, -0.92, 0.32], [-9.565, 1.841, 0.32], [-4.783, -0.92, 0.32], [-6.377, 1.841, 0.32], [-1.594, 4.602, 0.32], [-3.188, 1.841, 0.32], [0.0, 1.841, 2.277], [-7.971, -0.92, 2.277], [-9.565, 1.841, 2.277], [-4.783, -0.92, 2.277], [-6.377, 1.841, 2.277], [-1.594, 4.602, 2.277], [-3.188, 1.841, 2.277], [-9.565, 0.0, 2.917], [-6.377, 0.0, 2.917], [-7.971, 2.761, 2.917], [-3.188, 0.0, 2.917], [-4.783, 2.761, 2.917], [0.0, 0.0, 2.917], [-1.594, 2.761, 2.917], [-9.546, -0.01, 4.869], [-6.347, 0.014, 4.891], [-8.03, 2.818, 4.792], [-3.196, -0.008, 4.932], [-4.774, 2.773, 4.89], [-0.014, -0.044, 4.845], [-1.569, 2.746, 4.895], [0.034, 1.793, 5.56], [-7.93, -0.896, 5.516], [-9.552, 1.828, 5.436], [-4.797, -0.933, 5.63], [-6.416, 1.884, 5.544], [-1.596, 4.585, 5.521], [-3.186, 1.859, 5.543], [-7.557, 2.509, 7.574], [-3.063, 1.908, 7.501], [-10.983, -2.448, 7.725], [-7.931, -0.988, 7.543], [-9.492, 1.803, 7.465], [-4.75, -0.938, 7.654], [-9.601, -0.088, 7.94], [-1.474, 2.825, 8.206], [-3.129, 0.069, 8.175], [-1.453, 4.669, 7.574], [0.092, 1.938, 9.088], [-4.592, 2.783, 8.549], [-6.37, -0.175, 8.54], [-6.318, 1.757, 8.885], [-3.028, 0.434, 10.048], [-6.418, -0.998, 10.316], [-0.832, 0.535, 10.839], [-7.297, 2.467, 10.802], [-3.573, 1.984, 10.722], [-9.677, 2.563, 11.228], [-4.408, -0.752, 11.415], [-10.119, 0.465, 11.368], [-1.807, 3.283, 11.701], [-7.245, -0.354, 11.76], [-9.466, -2.188, 13.409], [-0.924, 1.872, 13.452], [-6.471, 3.508, 13.504], [-3.886, 2.069, 13.679], [-1.754, 4.735, 14.265], [-7.281, 0.734, 14.315], [-10.269, 0.662, 14.348], [-4.682, -0.64, 14.515], [-9.344, -0.709, 16.17], [-3.775, 3.433, 16.301], [-6.718, 3.533, 16.454], [-1.152, 2.106, 16.403], [-10.195, 2.104, 16.905], [-4.634, 0.748, 17.121], [-7.57, 0.82, 17.188], [-2.023, 4.899, 17.204], [-6.638, -0.582, 19.126], [-1.08, 3.535, 19.011], [-4.055, 3.581, 19.263], [-9.597, -0.602, 19.057]]}}, {"contact_face": "(001)", "contact_strains_percent": [4.6, -0.8], "area_angstrom2": 70.4, "formula": "Ga64N72Si19Y22", "electron_barrier_eV": 0.17, "hole_barrier_eV": 2.98, "interface_energy_J_per_m2": 0.74, "rough_electron_barrier_at_the_opposite_face_eV": 1.18, "depth_of_the_deepest_atom_whose_bonding_differs_from_the_bulks_angstrom": 5.1, "k_mesh": [4, 4, 1], "largest_force_eV_per_angstrom": 0.096, "relaxation_settled": true, "thickest_mixed_layer_angstrom": 2.3, "contact_atoms": 41, "contact_atoms_over_3.6_angstrom_from_the_semiconductors": 16, "structure_from_the_learned_potential": {"lattice_angstrom": [[-1.594, 8.284, 0.0], [-7.971, -2.761, 0.0], [-3.344, 1.639, 35.788]], "species": ["Si", "Si", "Y", "Y", "Si", "Y", "N", "N", "Si", "Y", "Y", "Y", "N", "N", "N", "N", "N", "N", "N", "N", "Ga", "Ga", "Ga", "Ga", "Ga", "Ga", "Ga", "Ga", "N", "N", "N", "N", "N", "N", "N", "N", "Ga", "Ga", "Ga", "Ga", "Ga", "Ga", "Ga", "Ga", "N", "N", "N", "N", "N", "N", "N", "N", "Ga", "Ga", "Ga", "Ga", "Ga", "Ga", "Ga", "Ga", "N", "N", "N", "N", "N", "N", "N", "N", "Ga", "Ga", "Ga", "Ga", "Ga", "Ga", "Ga", "Ga", "N", "N", "N", "N", "N", "N", "N", "N", "Ga", "Ga", "Ga", "Ga", "Ga", "Ga", "Ga", "Ga", "N", "N", "N", "N", "N", "N", "N", "N", "Ga", "Ga", "Ga", "Ga", "Ga", "Ga", "Ga", "Ga", "N", "N", "N", "N", "N", "N", "N", "N", "Ga", "Ga", "Ga", "Ga", "Ga", "Ga", "Ga", "Ga", "Ga", "Ga", "Ga", "Ga", "N", "N", "N", "Ga", "N", "N", "N", "Ga", "N", "Ga", "N", "Ga", "Y", "Y", "N", "N", "Si", "Si", "Y", "Si", "N", "Y", "N", "N", "N", "Y", "Y", "Si", "Si", "Si", "Y", "Y", "Y", "Y", "Si", "Si", "Si", "Si", "Si", "Si", "Y", "Y", "Y", "Y", "Y", "Y", "Si", "Si", "Si"], "cartesian_positions_angstrom": [[-5.165, -0.33, -14.84], [-8.765, 4.436, -14.847], [-7.786, 1.42, -14.651], [-2.156, 0.256, -14.545], [-2.975, 3.363, -14.418], [-5.75, 5.095, -14.456], [-4.2, -1.008, -13.501], [-7.668, 4.245, -13.466], [-1.39, 2.672, -12.641], [-6.331, -1.907, -12.387], [-1.532, 5.992, -12.312], [-4.529, 1.057, -12.29], [-6.291, -0.021, -10.848], [-9.498, 5.469, -10.84], [-1.594, 2.76, -10.789], [-4.782, 2.721, -10.734], [-3.146, 5.536, -10.735], [-6.432, 5.551, -10.723], [-3.208, 0.09, -10.672], [-8.056, 2.728, -10.633], [-4.793, 4.61, -10.226], [-3.213, 7.408, -10.118], [-6.429, 1.851, -10.082], [-7.946, -0.931, -10.105], [-4.71, -0.948, -9.985], [-7.921, 4.558, -9.978], [-3.172, 1.889, -9.951], [-1.635, 4.558, -9.921], [-4.784, 4.61, -8.178], [-7.966, -0.92, -8.161], [-3.186, 7.374, -8.142], [-6.382, 1.833, -8.121], [-4.772, -0.917, -8.066], [-7.971, 4.595, -8.06], [-3.169, 1.867, -8.048], [-1.605, 4.573, -8.029], [-4.796, 2.793, -7.483], [-3.221, 5.53, -7.48], [-6.355, 5.51, -7.466], [-1.601, 8.28, -7.471], [-6.372, 0.005, -7.467], [-3.171, 0.006, -7.452], [-7.965, 2.75, -7.441], [-1.571, 2.745, -7.407], [-6.38, -0.002, -5.521], [-7.968, 2.76, -5.501], [-3.188, -0.004, -5.509], [-4.785, 2.762, -5.523], [-6.37, 5.522, -5.518], [0.004, 0.005, -5.521], [-1.585, 2.757, -5.484], [-3.198, 5.529, -5.519], [-7.963, -0.924, -4.857], [-1.599, 4.61, -4.868], [-4.783, -0.923, -4.871], [-6.374, 1.84, -4.867], [-7.965, 4.606, -4.872], [-3.184, 7.367, -4.868], [-3.193, 1.839, -4.868], [-4.783, 4.6, -4.867], [-7.971, -0.92, -2.917], [-1.594, 4.602, -2.917], [-4.783, -0.92, -2.917], [-6.377, 1.841, -2.917], [-7.971, 4.602, -2.917], [-3.188, 7.363, -2.917], [-3.188, 1.841, -2.917], [-4.783, 4.602, -2.917], [-6.377, 0.0, -2.277], [-7.971, 2.761, -2.277], [-3.188, 0.0, -2.277], [-4.783, 2.761, -2.277], [-6.377, 5.522, -2.277], [0.0, 0.0, -2.277], [-1.594, 2.761, -2.277], [-3.188, 5.522, -2.277], [-6.377, 0.0, -0.32], [-7.971, 2.761, -0.32], [-3.188, 0.0, -0.32], [-4.783, 2.761, -0.32], [-6.377, 5.522, -0.32], [0.0, 0.0, -0.32], [-1.594, 2.761, -0.32], [-3.188, 5.522, -0.32], [-7.971, -0.92, 0.32], [-1.594, 4.602, 0.32], [-4.783, -0.92, 0.32], [-6.377, 1.841, 0.32], [-7.971, 4.602, 0.32], [-3.188, 7.363, 0.32], [-3.188, 1.841, 0.32], [-4.783, 4.602, 0.32], [-7.971, -0.92, 2.277], [-1.594, 4.602, 2.277], [-4.783, -0.92, 2.277], [-6.377, 1.841, 2.277], [-7.971, 4.602, 2.277], [-3.188, 7.363, 2.277], [-3.188, 1.841, 2.277], [-4.783, 4.602, 2.277], [-6.377, 0.0, 2.917], [-7.971, 2.761, 2.917], [-3.188, 0.0, 2.917], [-4.783, 2.761, 2.917], [-6.377, 5.522, 2.917], [0.0, 0.0, 2.917], [-1.594, 2.761, 2.917], [-3.188, 5.522, 2.917], [-6.395, 0.003, 4.847], [-7.943, 2.756, 4.914], [-3.173, 0.006, 4.861], [-4.786, 2.77, 4.896], [-6.393, 5.492, 4.887], [-0.053, 0.013, 4.856], [-1.566, 2.756, 4.857], [-3.202, 5.525, 5.0], [-7.94, -0.933, 5.535], [-1.553, 4.576, 5.478], [-4.775, -0.94, 5.413], [-6.347, 1.816, 5.521], [-8.018, 4.602, 5.582], [-3.212, 7.41, 5.57], [-3.178, 1.847, 5.566], [-4.834, 4.588, 5.568], [-1.879, 2.339, 7.682], [-9.023, 5.098, 7.704], [-3.084, 5.444, 7.876], [-5.172, -0.266, 7.595], [-6.078, 1.587, 7.57], [-7.945, -0.981, 7.596], [-3.065, 7.335, 7.722], [-4.455, 2.565, 8.01], [-1.568, 4.364, 7.488], [-4.748, 4.499, 7.712], [-3.028, 1.886, 9.21], [-7.843, 1.446, 8.321], [-7.931, 4.945, 9.329], [-2.694, -0.101, 9.153], [-4.472, -1.036, 9.253], [-6.015, 5.208, 9.104], [-6.937, -1.148, 9.77], [-2.084, 2.611, 11.185], [-8.2, 1.025, 10.153], [-0.295, 0.829, 11.346], [-1.484, -0.359, 11.371], [-5.26, 4.091, 11.378], [-4.171, -1.104, 11.572], [-7.096, 1.255, 11.443], [-6.328, 2.75, 11.296], [-8.417, 3.851, 11.197], [-3.852, 3.542, 12.198], [-6.044, -0.015, 11.836], [-2.679, 6.275, 11.386], [-7.337, -1.42, 13.337], [-3.267, 5.479, 13.344], [-6.474, 5.142, 13.476], [-8.427, 1.427, 13.524], [-2.612, 0.384, 13.509], [-5.208, 2.034, 13.383], [-8.061, 3.653, 15.409], [-4.302, -1.02, 15.446], [-2.168, 2.651, 15.374], [-1.169, -0.372, 15.327], [-7.04, 0.666, 15.399], [-5.037, 4.288, 15.453], [-2.58, 0.436, 17.265], [-8.446, 1.42, 17.268], [-6.351, 5.075, 17.36], [-5.31, 2.062, 17.332], [-3.222, 5.697, 17.317], [-7.437, -1.638, 17.262], [-8.033, 3.634, 19.251], [-4.317, -1.024, 19.271], [-2.245, 2.714, 19.074], [-1.174, -0.312, 19.135], [-7.072, 0.577, 19.118], [-4.969, 4.258, 19.391]]}, "structure_relaxed_in_r2scan": {"lattice_angstrom": [[-1.594, 8.284, 0.0], [-7.971, -2.761, 0.0], [-3.281, 1.629, 35.769]], "species": ["Si", "Si", "Y", "Y", "Si", "Y", "N", "N", "Si", "Y", "Y", "Y", "N", "N", "N", "N", "N", "N", "N", "N", "Ga", "Ga", "Ga", "Ga", "Ga", "Ga", "Ga", "Ga", "N", "N", "N", "N", "N", "N", "N", "N", "Ga", "Ga", "Ga", "Ga", "Ga", "Ga", "Ga", "Ga", "N", "N", "N", "N", "N", "N", "N", "N", "Ga", "Ga", "Ga", "Ga", "Ga", "Ga", "Ga", "Ga", "N", "N", "N", "N", "N", "N", "N", "N", "Ga", "Ga", "Ga", "Ga", "Ga", "Ga", "Ga", "Ga", "N", "N", "N", "N", "N", "N", "N", "N", "Ga", "Ga", "Ga", "Ga", "Ga", "Ga", "Ga", "Ga", "N", "N", "N", "N", "N", "N", "N", "N", "Ga", "Ga", "Ga", "Ga", "Ga", "Ga", "Ga", "Ga", "N", "N", "N", "N", "N", "N", "N", "N", "Ga", "Ga", "Ga", "Ga", "Ga", "Ga", "Ga", "Ga", "Ga", "Ga", "Ga", "Ga", "N", "N", "N", "Ga", "N", "N", "N", "Ga", "N", "Ga", "N", "Ga", "Y", "Y", "N", "N", "Si", "Si", "Y", "Si", "N", "Y", "N", "N", "N", "Y", "Y", "Si", "Si", "Si", "Y", "Y", "Y", "Y", "Si", "Si", "Si", "Si", "Si", "Si", "Y", "Y", "Y", "Y", "Y", "Y", "Si", "Si", "Si"], "cartesian_positions_angstrom": [[-5.249, -0.32, -14.837], [-8.82, 4.473, -14.832], [-7.846, 1.35, -14.708], [-2.193, 0.278, -14.539], [-3.039, 3.321, -14.402], [-5.8, 5.105, -14.489], [-4.275, -0.98, -13.486], [-7.725, 4.298, -13.439], [-1.35, 2.699, -12.627], [-6.369, -1.883, -12.445], [-1.494, 5.983, -12.318], [-4.581, 1.044, -12.303], [-6.294, -0.024, -10.817], [-9.498, 5.467, -10.818], [-1.591, 2.759, -10.778], [-4.785, 2.716, -10.716], [-3.14, 5.536, -10.721], [-6.432, 5.549, -10.727], [-3.21, 0.086, -10.68], [-8.05, 2.724, -10.613], [-4.796, 4.612, -10.252], [-3.218, 7.406, -10.134], [-6.43, 1.847, -10.078], [-7.943, -0.94, -10.104], [-4.711, -0.956, -10.001], [-7.918, 4.562, -9.991], [-3.172, 1.88, -9.966], [-1.635, 4.557, -9.92], [-4.789, 4.607, -8.17], [-7.966, -0.92, -8.147], [-3.185, 7.377, -8.134], [-6.382, 1.83, -8.105], [-4.774, -0.918, -8.062], [-7.97, 4.596, -8.052], [-3.172, 1.861, -8.047], [-1.606, 4.578, -8.018], [-4.794, 2.79, -7.491], [-3.226, 5.531, -7.49], [-6.355, 5.511, -7.471], [-1.6, 8.278, -7.476], [-6.37, 0.001, -7.469], [-3.174, 0.002, -7.46], [-7.965, 2.752, -7.447], [-1.576, 2.745, -7.416], [-6.379, -0.002, -5.51], [-7.97, 2.758, -5.495], [-3.185, 0.002, -5.503], [-4.784, 2.765, -5.518], [-6.372, 5.521, -5.506], [-0.001, 0.004, -5.514], [-1.584, 2.755, -5.481], [-3.194, 5.527, -5.517], [-7.963, -0.926, -4.863], [-1.6, 4.607, -4.876], [-4.78, -0.923, -4.879], [-6.373, 1.841, -4.875], [-7.969, 4.604, -4.879], [-3.188, 7.363, -4.875], [-3.194, 1.842, -4.875], [-4.782, 4.602, -4.875], [-7.971, -0.92, -2.917], [-1.594, 4.602, -2.917], [-4.783, -0.92, -2.917], [-6.377, 1.841, -2.917], [-7.971, 4.602, -2.917], [-3.188, 7.363, -2.917], [-3.188, 1.841, -2.917], [-4.783, 4.602, -2.917], [-6.377, 0.0, -2.277], [-7.971, 2.761, -2.277], [-3.188, 0.0, -2.277], [-4.783, 2.761, -2.277], [-6.377, 5.522, -2.277], [0.0, 0.0, -2.277], [-1.594, 2.761, -2.277], [-3.188, 5.522, -2.277], [-6.377, 0.0, -0.32], [-7.971, 2.761, -0.32], [-3.188, 0.0, -0.32], [-4.783, 2.761, -0.32], [-6.377, 5.522, -0.32], [0.0, 0.0, -0.32], [-1.594, 2.761, -0.32], [-3.188, 5.522, -0.32], [-7.971, -0.92, 0.32], [-1.594, 4.602, 0.32], [-4.783, -0.92, 0.32], [-6.377, 1.841, 0.32], [-7.971, 4.602, 0.32], [-3.188, 7.363, 0.32], [-3.188, 1.841, 0.32], [-4.783, 4.602, 0.32], [-7.971, -0.92, 2.277], [-1.594, 4.602, 2.277], [-4.783, -0.92, 2.277], [-6.377, 1.841, 2.277], [-7.971, 4.602, 2.277], [-3.188, 7.363, 2.277], [-3.188, 1.841, 2.277], [-4.783, 4.602, 2.277], [-6.377, 0.0, 2.917], [-7.971, 2.761, 2.917], [-3.188, 0.0, 2.917], [-4.783, 2.761, 2.917], [-6.377, 5.522, 2.917], [0.0, 0.0, 2.917], [-1.594, 2.761, 2.917], [-3.188, 5.522, 2.917], [-6.398, 0.009, 4.832], [-7.936, 2.759, 4.905], [-3.169, 0.011, 4.86], [-4.777, 2.765, 4.901], [-6.388, 5.496, 4.894], [-0.05, 0.006, 4.832], [-1.55, 2.767, 4.844], [-3.198, 5.518, 4.977], [-7.937, -0.946, 5.529], [-1.546, 4.583, 5.482], [-4.775, -0.927, 5.418], [-6.348, 1.819, 5.526], [-8.021, 4.604, 5.591], [-3.208, 7.397, 5.572], [-3.155, 1.852, 5.561], [-4.826, 4.586, 5.58], [-1.856, 2.343, 7.687], [-9.072, 5.133, 7.696], [-3.079, 5.442, 7.913], [-5.234, -0.252, 7.588], [-6.103, 1.602, 7.575], [-7.948, -1.06, 7.548], [-3.079, 7.318, 7.685], [-4.524, 2.602, 8.12], [-1.556, 4.364, 7.476], [-4.739, 4.493, 7.69], [-3.054, 1.874, 9.172], [-7.849, 1.632, 8.393], [-7.967, 4.927, 9.271], [-2.748, -0.124, 9.14], [-4.554, -1.02, 9.194], [-6.053, 5.239, 9.096], [-6.995, -1.123, 9.78], [-2.136, 2.652, 11.198], [-8.228, 0.97, 10.113], [-0.282, 0.727, 11.322], [-1.546, -0.406, 11.334], [-5.371, 4.133, 11.364], [-4.235, -1.095, 11.583], [-7.175, 1.284, 11.436], [-6.395, 2.768, 11.213], [-8.46, 3.972, 11.241], [-3.931, 3.554, 12.098], [-6.086, 0.018, 11.788], [-2.668, 6.252, 11.321], [-7.39, -1.413, 13.317], [-3.278, 5.467, 13.303], [-6.488, 5.164, 13.438], [-8.497, 1.442, 13.471], [-2.65, 0.391, 13.464], [-5.233, 2.042, 13.335], [-8.041, 3.644, 15.37], [-4.274, -1.051, 15.426], [-2.17, 2.637, 15.367], [-1.15, -0.388, 15.263], [-7.097, 0.682, 15.362], [-4.96, 4.234, 15.468], [-2.652, 0.47, 17.267], [-8.494, 1.444, 17.264], [-6.377, 5.082, 17.345], [-5.342, 2.054, 17.281], [-3.239, 5.729, 17.289], [-7.48, -1.625, 17.213], [-8.026, 3.623, 19.236], [-4.311, -1.033, 19.264], [-2.235, 2.694, 19.058], [-1.179, -0.317, 19.121], [-7.042, 0.564, 19.1], [-4.994, 4.257, 19.345]]}}, {"contact_face": "(001)", "contact_strains_percent": [1.5, -4.2], "area_angstrom2": 44.0, "formula": "Ga40N44Si11Y14", "electron_barrier_eV": 1.13, "hole_barrier_eV": 2.02, "interface_energy_J_per_m2": 0.72, "rough_electron_barrier_at_the_opposite_face_eV": 0.69, "depth_of_the_deepest_atom_whose_bonding_differs_from_the_bulks_angstrom": 5.2, "k_mesh": [6, 4, 1], "largest_force_eV_per_angstrom": 0.082, "relaxation_settled": true, "thickest_mixed_layer_angstrom": 2.2, "contact_atoms": 25, "contact_atoms_over_3.6_angstrom_from_the_semiconductors": 14, "structure_from_the_learned_potential": {"lattice_angstrom": [[0.0, 5.523, 0.0], [-7.971, -2.761, 0.0], [-0.464, -1.585, 34.866]], "species": ["Y", "Y", "Si", "Si", "Y", "Y", "N", "N", "N", "N", "N", "Ga", "Ga", "Ga", "Ga", "Ga", "N", "N", "N", "N", "N", "Ga", "Ga", "Ga", "Ga", "Ga", "N", "N", "N", "N", "N", "Ga", "Ga", "Ga", "Ga", "Ga", "N", "N", "N", "N", "N", "Ga", "Ga", "Ga", "Ga", "Ga", "N", "N", "N", "N", "N", "Ga", "Ga", "Ga", "Ga", "Ga", "N", "N", "N", "N", "N", "Ga", "Ga", "Ga", "Ga", "Ga", "N", "N", "N", "N", "N", "Ga", "Ga", "Ga", "Ga", "Ga", "Ga", "N", "N", "Ga", "N", "Ga", "N", "N", "Ga", "Ga", "Y", "N", "N", "Si", "Y", "N", "Y", "N", "Y", "Si", "Si", "Y", "Y", "Si", "Si", "Y", "Y", "Si", "Si", "Y", "Y", "Si", "Si"], "cartesian_positions_angstrom": [[-5.564, 3.268, -14.638], [-1.619, 4.601, -14.533], [-2.767, 1.882, -14.423], [-6.779, 0.565, -14.466], [-0.37, 1.824, -12.412], [-4.713, 0.863, -12.263], [-4.785, 2.657, -10.81], [-3.241, 0.0, -10.788], [-0.026, 0.143, -10.753], [-6.4, -0.02, -10.808], [-1.491, 2.757, -10.689], [-1.598, 4.641, -10.18], [-6.468, 1.877, -10.1], [-4.795, -1.04, -10.083], [-3.109, 1.862, -10.054], [-7.904, -0.881, -9.801], [-1.591, 4.611, -8.169], [-6.391, 1.838, -8.142], [-4.784, -0.938, -8.141], [-3.18, 1.847, -8.121], [-7.954, -0.91, -7.95], [-3.177, -0.006, -7.495], [-4.79, 2.751, -7.475], [-1.616, 2.798, -7.44], [-0.013, 5.49, -7.435], [-6.331, 0.019, -7.424], [-6.361, 0.007, -5.494], [-3.188, -0.001, -5.538], [-4.784, 2.76, -5.528], [-0.001, -0.01, -5.499], [-1.601, 2.77, -5.502], [0.002, 1.843, -4.872], [-4.771, -0.924, -4.867], [-6.372, 1.846, -4.857], [-1.6, 4.606, -4.859], [-3.191, 1.837, -4.872], [0.0, 1.841, -2.917], [-4.783, -0.92, -2.917], [-6.377, 1.841, -2.917], [-1.594, 4.602, -2.917], [-3.188, 1.841, -2.917], [-6.377, 0.0, -2.277], [-3.188, 0.0, -2.277], [-4.783, 2.761, -2.277], [0.0, 0.0, -2.277], [-1.594, 2.761, -2.277], [-6.377, 0.0, -0.32], [-3.188, 0.0, -0.32], [-4.783, 2.761, -0.32], [0.0, 0.0, -0.32], [-1.594, 2.761, -0.32], [0.0, 1.841, 0.32], [-4.783, -0.92, 0.32], [-6.377, 1.841, 0.32], [-1.594, 4.602, 0.32], [-3.188, 1.841, 0.32], [0.0, 1.841, 2.277], [-4.783, -0.92, 2.277], [-6.377, 1.841, 2.277], [-1.594, 4.602, 2.277], [-3.188, 1.841, 2.277], [-6.377, 0.0, 2.917], [-3.188, 0.0, 2.917], [-4.783, 2.761, 2.917], [0.0, 0.0, 2.917], [-1.594, 2.761, 2.917], [-6.387, -0.019, 4.975], [-3.203, -0.005, 4.903], [-4.765, 2.756, 4.918], [0.041, 0.034, 4.812], [-1.633, 2.752, 4.889], [-0.068, 1.838, 5.469], [-4.75, -0.945, 5.546], [-6.375, 1.864, 5.464], [-1.589, 4.605, 5.52], [-3.194, 1.817, 5.591], [-0.51, 5.197, 7.508], [-6.551, 1.794, 7.482], [-3.277, 1.839, 7.573], [-6.514, -0.077, 7.791], [-0.202, 1.762, 7.709], [-4.966, 2.621, 8.216], [-1.598, 4.657, 9.06], [-4.837, -0.999, 7.668], [-1.806, 2.791, 8.469], [-3.335, 0.061, 8.561], [-0.341, 0.752, 10.193], [-2.059, 2.133, 10.32], [-5.055, 2.396, 10.233], [-3.614, 1.447, 10.574], [-5.05, -0.988, 10.808], [-7.172, -0.203, 11.374], [-1.326, 3.497, 12.016], [-8.038, 2.734, 12.31], [-6.012, 1.61, 12.565], [-3.363, 0.272, 12.664], [-7.086, -1.324, 12.755], [-0.984, 0.223, 14.558], [-4.883, -1.181, 14.63], [-7.732, 0.151, 14.624], [-3.739, 1.644, 14.6], [-6.016, 1.59, 16.525], [-2.03, 2.986, 16.542], [-7.188, -1.224, 16.525], [-3.189, 0.191, 16.518], [-0.961, 0.235, 18.49], [-4.931, -1.133, 18.476], [-7.793, 0.288, 18.448], [-3.77, 1.66, 18.461]]}, "structure_relaxed_in_r2scan": {"lattice_angstrom": [[0.0, 5.523, 0.0], [-7.971, -2.761, 0.0], [-0.542, -1.493, 34.871]], "species": ["Y", "Y", "Si", "Si", "Y", "Y", "N", "N", "N", "N", "N", "Ga", "Ga", "Ga", "Ga", "Ga", "N", "N", "N", "N", "N", "Ga", "Ga", "Ga", "Ga", "Ga", "N", "N", "N", "N", "N", "Ga", "Ga", "Ga", "Ga", "Ga", "N", "N", "N", "N", "N", "Ga", "Ga", "Ga", "Ga", "Ga", "N", "N", "N", "N", "N", "Ga", "Ga", "Ga", "Ga", "Ga", "N", "N", "N", "N", "N", "Ga", "Ga", "Ga", "Ga", "Ga", "N", "N", "N", "N", "N", "Ga", "Ga", "Ga", "Ga", "Ga", "Ga", "N", "N", "Ga", "N", "Ga", "N", "N", "Ga", "Ga", "Y", "N", "N", "Si", "Y", "N", "Y", "N", "Y", "Si", "Si", "Y", "Y", "Si", "Si", "Y", "Y", "Si", "Si", "Y", "Y", "Si", "Si"], "cartesian_positions_angstrom": [[-5.539, 3.256, -14.627], [-1.6, 4.563, -14.524], [-2.752, 1.863, -14.389], [-6.758, 0.537, -14.432], [-0.374, 1.832, -12.439], [-4.702, 0.874, -12.278], [-4.787, 2.666, -10.797], [-3.239, 0.003, -10.768], [-0.027, 0.134, -10.75], [-6.394, -0.021, -10.787], [-1.497, 2.759, -10.68], [-1.599, 4.638, -10.183], [-6.468, 1.872, -10.109], [-4.795, -1.034, -10.09], [-3.117, 1.866, -10.054], [-7.911, -0.888, -9.824], [-1.595, 4.612, -8.151], [-6.394, 1.837, -8.129], [-4.789, -0.937, -8.13], [-3.184, 1.847, -8.106], [-7.958, -0.912, -7.96], [-3.182, -0.007, -7.499], [-4.794, 2.751, -7.478], [-1.615, 2.796, -7.446], [-0.015, 5.493, -7.441], [-6.34, 0.017, -7.433], [-6.364, 0.006, -5.493], [-3.189, -0.001, -5.531], [-4.787, 2.76, -5.521], [-0.002, -0.008, -5.496], [-1.602, 2.768, -5.499], [-0.0, 1.843, -4.873], [-4.774, -0.923, -4.868], [-6.375, 1.844, -4.86], [-1.602, 4.605, -4.862], [-3.194, 1.837, -4.873], [0.0, 1.841, -2.917], [-4.783, -0.92, -2.917], [-6.377, 1.841, -2.917], [-1.594, 4.602, -2.917], [-3.188, 1.841, -2.917], [-6.377, 0.0, -2.277], [-3.188, 0.0, -2.277], [-4.783, 2.761, -2.277], [0.0, 0.0, -2.277], [-1.594, 2.761, -2.277], [-6.377, 0.0, -0.32], [-3.188, 0.0, -0.32], [-4.783, 2.761, -0.32], [0.0, 0.0, -0.32], [-1.594, 2.761, -0.32], [0.0, 1.841, 0.32], [-4.783, -0.92, 0.32], [-6.377, 1.841, 0.32], [-1.594, 4.602, 0.32], [-3.188, 1.841, 0.32], [0.0, 1.841, 2.277], [-4.783, -0.92, 2.277], [-6.377, 1.841, 2.277], [-1.594, 4.602, 2.277], [-3.188, 1.841, 2.277], [-6.377, 0.0, 2.917], [-3.188, 0.0, 2.917], [-4.783, 2.761, 2.917], [0.0, 0.0, 2.917], [-1.594, 2.761, 2.917], [-6.377, -0.028, 4.906], [-3.199, -0.003, 4.874], [-4.777, 2.748, 4.891], [0.043, 0.029, 4.815], [-1.62, 2.749, 4.864], [-0.038, 1.853, 5.532], [-4.762, -0.943, 5.562], [-6.373, 1.818, 5.488], [-1.592, 4.6, 5.489], [-3.197, 1.824, 5.556], [-0.454, 5.211, 7.475], [-6.548, 1.754, 7.469], [-3.293, 1.846, 7.53], [-6.491, -0.114, 8.229], [-0.232, 1.752, 7.547], [-4.981, 2.663, 8.156], [-1.555, 4.682, 9.032], [-4.74, -0.993, 7.549], [-1.789, 2.813, 8.339], [-3.291, 0.053, 8.426], [-0.24, 0.904, 10.056], [-2.022, 2.174, 10.224], [-4.992, 2.453, 10.246], [-3.56, 1.479, 10.508], [-5.112, -0.886, 10.676], [-7.233, -0.093, 11.451], [-1.322, 3.608, 11.856], [-8.049, 2.827, 12.244], [-6.034, 1.711, 12.488], [-3.42, 0.34, 12.66], [-7.128, -1.239, 12.769], [-1.047, 0.275, 14.493], [-4.937, -1.108, 14.621], [-7.782, 0.215, 14.61], [-3.757, 1.721, 14.59], [-6.066, 1.624, 16.515], [-2.066, 3.035, 16.537], [-7.24, -1.183, 16.52], [-3.224, 0.207, 16.506], [-1.02, 0.318, 18.517], [-4.987, -1.046, 18.502], [-7.839, 0.373, 18.453], [-3.835, 1.753, 18.455]]}}, {"contact_face": "(010)", "contact_strains_percent": [-1.6, -4.9], "area_angstrom2": 61.6, "formula": "Ga56N62Si24Y28", "electron_barrier_eV": 1.04, "hole_barrier_eV": 2.11, "interface_energy_J_per_m2": 0.91, "rough_electron_barrier_at_the_opposite_face_eV": 0.79, "depth_of_the_deepest_atom_whose_bonding_differs_from_the_bulks_angstrom": 5.5, "k_mesh": [4, 4, 1], "largest_force_eV_per_angstrom": 0.175, "relaxation_settled": true, "thickest_mixed_layer_angstrom": 1.4, "contact_atoms": 52, "contact_atoms_over_3.6_angstrom_from_the_semiconductors": 30, "structure_from_the_learned_potential": {"lattice_angstrom": [[-1.594, 8.284, 0.0], [-6.377, -5.523, 0.0], [2.549, -0.477, 40.407]], "species": ["Si", "Si", "Si", "Si", "Y", "Y", "Y", "Y", "N", "N", "Y", "Y", "Y", "Y", "N", "N", "N", "N", "N", "N", "N", "Ga", "Ga", "Ga", "Ga", "Ga", "Ga", "Ga", "N", "N", "N", "N", "N", "N", "N", "Ga", "Ga", "Ga", "Ga", "Ga", "Ga", "Ga", "N", "N", "N", "N", "N", "N", "N", "Ga", "Ga", "Ga", "Ga", "Ga", "Ga", "Ga", "N", "N", "N", "N", "N", "N", "N", "Ga", "Ga", "Ga", "Ga", "Ga", "Ga", "Ga", "N", "N", "N", "N", "N", "N", "N", "Ga", "Ga", "Ga", "Ga", "Ga", "Ga", "Ga", "N", "N", "N", "N", "N", "N", "N", "Ga", "Ga", "Ga", "Ga", "Ga", "Ga", "Ga", "N", "N", "N", "N", "N", "N", "N", "Ga", "Ga", "Ga", "Ga", "Ga", "Ga", "Ga", "Ga", "N", "Ga", "Ga", "N", "N", "N", "Ga", "N", "N", "Ga", "N", "Ga", "Ga", "N", "N", "Y", "N", "N", "Y", "Y", "Y", "Si", "Si", "Si", "Si", "Si", "Si", "Si", "Si", "Y", "Y", "Y", "Y", "Y", "Y", "Y", "Y", "Si", "Si", "Si", "Si", "Si", "Si", "Si", "Si", "Y", "Y", "Y", "Y", "Y", "Y", "Y", "Y", "Si", "Si", "Si", "Si"], "cartesian_positions_angstrom": [[-6.761, -1.766, -16.177], [-5.881, 3.849, -16.168], [-2.792, 6.535, -16.16], [-3.497, 1.092, -16.144], [-3.125, 3.824, -15.264], [-0.661, 0.948, -15.212], [-4.023, -1.621, -15.168], [-6.341, 1.014, -15.16], [-7.453, 2.379, -13.766], [-5.112, -0.353, -13.683], [-3.828, 1.011, -12.668], [-2.572, 6.865, -12.602], [-6.296, 3.619, -12.429], [-6.47, -1.574, -12.431], [-4.848, -2.794, -10.885], [-4.79, 2.714, -10.878], [-7.954, 2.719, -10.786], [-1.582, 2.81, -10.749], [-6.382, -0.068, -10.734], [-3.148, 0.035, -10.725], [-3.162, 5.618, -10.681], [-4.732, 4.65, -10.131], [-6.369, 1.754, -10.062], [-6.438, -3.711, -10.052], [-4.729, -0.944, -10.069], [-3.135, 1.923, -10.018], [-1.648, 4.623, -9.992], [-1.608, -0.86, -9.913], [-4.785, 4.601, -8.172], [-6.366, 1.829, -8.127], [-4.766, -0.932, -8.133], [-6.376, -3.691, -8.117], [-3.189, 1.857, -8.097], [-1.599, 4.605, -8.068], [-1.592, -0.9, -8.024], [-4.777, -2.77, -7.477], [-4.789, 2.774, -7.471], [-6.366, -0.009, -7.46], [-3.201, 5.516, -7.443], [-1.583, 2.762, -7.44], [-7.944, 2.764, -7.436], [-3.204, 0.017, -7.434], [-4.78, -2.762, -5.53], [-6.372, -0.001, -5.518], [-3.194, 0.006, -5.502], [-4.784, 2.767, -5.526], [0.01, -0.0, -5.503], [-1.59, 2.758, -5.505], [-3.195, 5.521, -5.507], [-6.37, -3.68, -4.862], [-1.593, 4.604, -4.866], [-4.783, -0.924, -4.863], [-6.369, 1.838, -4.863], [-1.593, -0.918, -4.865], [-3.19, 1.848, -4.862], [-4.786, 4.602, -4.862], [-6.377, -3.682, -2.917], [-1.594, 4.602, -2.917], [-4.783, -0.92, -2.917], [-6.377, 1.841, -2.917], [-1.594, -0.92, -2.917], [-3.188, 1.841, -2.917], [-4.783, 4.602, -2.917], [-4.783, -2.761, -2.277], [-6.377, 0.0, -2.277], [-3.188, 0.0, -2.277], [-4.783, 2.761, -2.277], [0.0, 0.0, -2.277], [-1.594, 2.761, -2.277], [-3.188, 5.522, -2.277], [-4.783, -2.761, -0.32], [-6.377, 0.0, -0.32], [-3.188, 0.0, -0.32], [-4.783, 2.761, -0.32], [0.0, 0.0, -0.32], [-1.594, 2.761, -0.32], [-3.188, 5.522, -0.32], [-6.377, -3.682, 0.32], [-1.594, 4.602, 0.32], [-4.783, -0.92, 0.32], [-6.377, 1.841, 0.32], [-1.594, -0.92, 0.32], [-3.188, 1.841, 0.32], [-4.783, 4.602, 0.32], [-6.377, -3.682, 2.277], [-1.594, 4.602, 2.277], [-4.783, -0.92, 2.277], [-6.377, 1.841, 2.277], [-1.594, -0.92, 2.277], [-3.188, 1.841, 2.277], [-4.783, 4.602, 2.277], [-4.783, -2.761, 2.917], [-6.377, 0.0, 2.917], [-3.188, 0.0, 2.917], [-4.783, 2.761, 2.917], [0.0, 0.0, 2.917], [-1.594, 2.761, 2.917], [-3.188, 5.522, 2.917], [-4.706, -2.735, 4.813], [-6.398, -0.004, 4.93], [-3.258, 0.037, 4.82], [-4.811, 2.731, 5.005], [-0.024, -0.01, 4.9], [-1.563, 2.736, 4.914], [-3.182, 5.532, 4.912], [-6.277, -3.688, 5.602], [-1.609, 4.579, 5.24], [-4.793, -0.933, 5.528], [-6.474, 1.812, 5.612], [-1.66, -0.863, 5.611], [-3.147, 1.815, 5.533], [-4.762, 4.617, 5.528], [-4.778, 2.593, 7.785], [-4.776, -1.108, 7.514], [-5.173, -3.086, 7.659], [-2.857, -0.372, 7.655], [-4.816, 4.499, 7.557], [-3.106, 1.676, 7.583], [-6.449, 1.646, 7.762], [-6.158, -0.239, 8.579], [-1.668, -1.098, 9.05], [-6.375, -3.83, 9.004], [-3.436, 5.282, 8.689], [-1.628, 4.448, 8.802], [-7.876, 2.479, 8.915], [-1.755, 2.458, 8.794], [-5.139, -0.278, 10.399], [-4.309, 4.919, 10.589], [-4.867, 1.943, 11.146], [-7.071, 2.352, 10.685], [-2.557, 2.158, 10.588], [-2.827, -0.958, 10.963], [-5.683, -3.688, 11.141], [-1.995, 4.462, 11.134], [-4.634, 4.634, 12.301], [-2.254, 1.828, 12.287], [-5.558, -0.827, 12.054], [-7.888, 1.787, 12.11], [-4.164, -2.109, 13.591], [-3.329, 3.335, 13.733], [-6.533, 0.607, 13.657], [-0.898, 0.549, 13.654], [-3.776, 0.563, 14.377], [-6.151, 3.339, 14.41], [-6.946, -2.206, 14.332], [-2.986, 6.086, 14.362], [-0.988, 0.574, 16.639], [-4.172, -2.185, 16.639], [-3.375, 3.334, 16.66], [-6.566, 0.571, 16.648], [-3.777, 0.573, 17.396], [-6.962, -2.189, 17.376], [-6.167, 3.334, 17.392], [-2.981, 6.098, 17.383], [-2.581, -0.811, 18.972], [-5.77, -3.57, 18.958], [-4.974, 1.951, 18.978], [-1.782, 4.712, 18.956], [-5.372, -0.812, 19.706], [-2.18, 1.951, 19.709], [-7.764, 1.952, 19.707], [-4.574, 4.713, 19.705], [-2.589, -0.801, 22.034], [-5.762, -3.582, 21.995], [-4.965, 1.938, 22.037], [-1.79, 4.725, 21.993], [-5.395, -0.831, 22.715], [-2.155, 1.972, 22.717], [-7.766, 1.956, 22.72], [-4.57, 4.709, 22.7]]}, "structure_relaxed_in_r2scan": {"lattice_angstrom": [[-1.594, 8.284, 0.0], [-6.377, -5.523, 0.0], [2.546, -0.329, 40.453]], "species": ["Si", "Si", "Si", "Si", "Y", "Y", "Y", "Y", "N", "N", "Y", "Y", "Y", "Y", "N", "N", "N", "N", "N", "N", "N", "Ga", "Ga", "Ga", "Ga", "Ga", "Ga", "Ga", "N", "N", "N", "N", "N", "N", "N", "Ga", "Ga", "Ga", "Ga", "Ga", "Ga", "Ga", "N", "N", "N", "N", "N", "N", "N", "Ga", "Ga", "Ga", "Ga", "Ga", "Ga", "Ga", "N", "N", "N", "N", "N", "N", "N", "Ga", "Ga", "Ga", "Ga", "Ga", "Ga", "Ga", "N", "N", "N", "N", "N", "N", "N", "Ga", "Ga", "Ga", "Ga", "Ga", "Ga", "Ga", "N", "N", "N", "N", "N", "N", "N", "Ga", "Ga", "Ga", "Ga", "Ga", "Ga", "Ga", "N", "N", "N", "N", "N", "N", "N", "Ga", "Ga", "Ga", "Ga", "Ga", "Ga", "Ga", "Ga", "N", "Ga", "Ga", "N", "N", "N", "Ga", "N", "N", "Ga", "N", "Ga", "Ga", "N", "N", "Y", "N", "N", "Y", "Y", "Y", "Si", "Si", "Si", "Si", "Si", "Si", "Si", "Si", "Y", "Y", "Y", "Y", "Y", "Y", "Y", "Y", "Si", "Si", "Si", "Si", "Si", "Si", "Si", "Si", "Y", "Y", "Y", "Y", "Y", "Y", "Y", "Y", "Si", "Si", "Si", "Si"], "cartesian_positions_angstrom": [[-6.689, -1.831, -16.227], [-5.806, 3.745, -16.23], [-2.732, 6.448, -16.222], [-3.429, 1.005, -16.209], [-3.041, 3.739, -15.396], [-0.57, 0.825, -15.284], [-3.979, -1.683, -15.207], [-6.27, 0.93, -15.179], [-7.403, 2.225, -13.745], [-4.988, -0.434, -13.642], [-3.701, 1.002, -12.715], [-2.608, 6.684, -12.743], [-6.367, 3.536, -12.39], [-6.45, -1.584, -12.446], [-4.852, -2.798, -10.86], [-4.797, 2.712, -10.848], [-7.938, 2.728, -10.75], [-1.583, 2.801, -10.713], [-6.389, -0.079, -10.708], [-3.166, 0.048, -10.701], [-3.166, 5.613, -10.686], [-4.739, 4.645, -10.15], [-6.371, 1.74, -10.048], [-6.438, -3.704, -10.036], [-4.732, -0.942, -10.074], [-3.151, 1.917, -10.019], [-1.653, 4.614, -10.0], [-1.597, -0.857, -9.975], [-4.787, 4.601, -8.164], [-6.369, 1.825, -8.101], [-4.771, -0.936, -8.115], [-6.377, -3.692, -8.087], [-3.194, 1.857, -8.082], [-1.603, 4.605, -8.055], [-1.594, -0.9, -8.049], [-4.776, -2.772, -7.478], [-4.79, 2.775, -7.472], [-6.369, -0.015, -7.461], [-3.204, 5.524, -7.462], [-1.59, 2.763, -7.444], [-7.955, 2.757, -7.444], [-3.2, 0.012, -7.451], [-4.78, -2.763, -5.52], [-6.372, -0.003, -5.508], [-3.194, 0.004, -5.503], [-4.785, 2.767, -5.517], [0.006, -0.003, -5.498], [-1.592, 2.758, -5.497], [-3.196, 5.522, -5.508], [-6.373, -3.683, -4.868], [-1.596, 4.604, -4.872], [-4.783, -0.925, -4.868], [-6.372, 1.838, -4.868], [-1.597, -0.92, -4.87], [-3.192, 1.845, -4.868], [-4.786, 4.603, -4.866], [-6.377, -3.682, -2.917], [-1.594, 4.602, -2.917], [-4.783, -0.92, -2.917], [-6.377, 1.841, -2.917], [-1.594, -0.92, -2.917], [-3.188, 1.841, -2.917], [-4.783, 4.602, -2.917], [-4.783, -2.761, -2.277], [-6.377, 0.0, -2.277], [-3.188, 0.0, -2.277], [-4.783, 2.761, -2.277], [0.0, 0.0, -2.277], [-1.594, 2.761, -2.277], [-3.188, 5.522, -2.277], [-4.783, -2.761, -0.32], [-6.377, 0.0, -0.32], [-3.188, 0.0, -0.32], [-4.783, 2.761, -0.32], [0.0, 0.0, -0.32], [-1.594, 2.761, -0.32], [-3.188, 5.522, -0.32], [-6.377, -3.682, 0.32], [-1.594, 4.602, 0.32], [-4.783, -0.92, 0.32], [-6.377, 1.841, 0.32], [-1.594, -0.92, 0.32], [-3.188, 1.841, 0.32], [-4.783, 4.602, 0.32], [-6.377, -3.682, 2.277], [-1.594, 4.602, 2.277], [-4.783, -0.92, 2.277], [-6.377, 1.841, 2.277], [-1.594, -0.92, 2.277], [-3.188, 1.841, 2.277], [-4.783, 4.602, 2.277], [-4.783, -2.761, 2.917], [-6.377, 0.0, 2.917], [-3.188, 0.0, 2.917], [-4.783, 2.761, 2.917], [0.0, 0.0, 2.917], [-1.594, 2.761, 2.917], [-3.188, 5.522, 2.917], [-4.699, -2.741, 4.801], [-6.381, 0.002, 4.917], [-3.251, 0.047, 4.812], [-4.81, 2.732, 4.938], [-0.011, -0.011, 4.885], [-1.569, 2.745, 4.895], [-3.182, 5.522, 4.898], [-6.286, -3.686, 5.598], [-1.594, 4.588, 5.249], [-4.778, -0.941, 5.514], [-6.443, 1.828, 5.658], [-1.648, -0.87, 5.588], [-3.175, 1.837, 5.562], [-4.762, 4.58, 5.555], [-4.761, 2.584, 8.225], [-4.762, -1.094, 7.502], [-5.12, -3.079, 7.645], [-2.857, -0.323, 7.636], [-4.819, 4.478, 7.534], [-3.086, 1.674, 7.534], [-6.477, 1.633, 7.686], [-6.191, -0.214, 8.477], [-1.666, -1.056, 9.014], [-6.332, -3.812, 8.976], [-3.459, 5.312, 8.637], [-1.633, 4.459, 8.729], [-7.855, 2.485, 8.854], [-1.735, 2.45, 8.726], [-5.216, -0.391, 10.469], [-4.162, 5.056, 10.61], [-4.879, 1.899, 11.077], [-7.133, 2.348, 10.694], [-2.458, 2.097, 10.573], [-2.791, -0.879, 10.914], [-5.711, -3.681, 11.091], [-1.9, 4.535, 11.03], [-4.618, 4.643, 12.242], [-2.22, 1.901, 12.284], [-5.499, -0.81, 12.172], [-7.864, 1.812, 12.17], [-4.073, -2.075, 13.641], [-3.273, 3.414, 13.759], [-6.486, 0.662, 13.754], [-0.863, 0.619, 13.696], [-3.732, 0.633, 14.354], [-6.108, 3.385, 14.367], [-6.894, -2.145, 14.312], [-2.93, 6.145, 14.35], [-0.916, 0.639, 16.649], [-4.106, -2.118, 16.638], [-3.306, 3.393, 16.661], [-6.497, 0.63, 16.669], [-3.708, 0.633, 17.378], [-6.891, -2.126, 17.366], [-6.096, 3.4, 17.376], [-2.913, 6.159, 17.374], [-2.515, -0.751, 18.968], [-5.699, -3.508, 18.957], [-4.907, 2.016, 18.975], [-1.718, 4.77, 18.964], [-5.308, -0.753, 19.678], [-2.109, 2.015, 19.671], [-7.696, 2.018, 19.681], [-4.508, 4.779, 19.685], [-2.521, -0.732, 22.04], [-5.688, -3.522, 22.023], [-4.896, 2.002, 22.038], [-1.722, 4.786, 22.015], [-5.322, -0.763, 22.677], [-2.085, 2.026, 22.666], [-7.695, 2.017, 22.678], [-4.5, 4.773, 22.674]]}}], "notes_on_the_results": {"notes": ["in cells 2 and 3 one or more of the contact's atoms have at least four N neighbours, as in their nitride, which the mixed layer's thickness can miss; the barrier is that of this reacted interface", "in cells 2, 3 and 4 the two interfaces together hold much more N than the semiconductor's formula gives, as the search could add and remove atoms; a real contact with less N to draw on could have another barrier", "at electron barriers under 0.29 eV the Fermi level is inside r²SCAN's own conduction band, whose electrons may hold the barrier up", "in 2 of its 4 cells the two crystals have mixed, so the interface isn't abrupt: the barrier there is that of the mixed layer found, and not of the contact's own crystal and face, and the interface energy includes the heat of that reaction, as far as this thin cell and short search let it go", "the search could add or remove atoms at the chemical potentials given, as if from a reservoir, and the interface energy includes what that gained; had the two crystals been their only source, with pure elements left over, the same cells would give 1.73 J/m², or less if those elements reacted in turn"]}, "run_times": ["structure search with the learned potential PET-MAD, 5 runs (109 to 177 atoms): 439 to 767 s each on 16 vCPUs (AMD EPYC, Intel Xeon).", "r²SCAN relaxation in our DFT code, 4 runs (109 to 177 atoms): 193 to 632 s each on 16 vCPUs (AMD EPYC, Intel Xeon).", "r²SCAN single point in our DFT code (152 atoms): 403 s on 16 vCPUs (AMD EPYC).", "r²SCAN single point in our DFT code, 3 runs (109 to 177 atoms): 95 to 191 s each on 16 vCPUs (AMD EPYC)."]}